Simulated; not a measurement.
{"step": "AlH(iPr-amd)* → Al(iPr-amd)* + H*", "abbreviations": {"iPr-amd": "N,N'-diisopropylacetamidinate, C8H17N2"}, "face": "Cu(111)", "about": "Part of a network of reactions for the thermal atomic layer deposition of Cu on itself. The slab was cut from the crystal at rev-vdW-DF2's lattice (a = 3.608 Å), and is 6.2 Å thick, with its lowest 50% of atoms held. In rev-vdW-DF2's tests of this slab with Cl, CO and an adatom, a finer k-mesh than the energies' moved an energy of adsorption by up to 0.02 eV (1.4%), a wider cell (where the site was the same) by 0.03 eV (2.2%), and more held layers by 0.04 eV (3.0%), where the percentages are of those energies' mean size.", "method": "Plane-wave PAW DFT in our DFT code. rev-vdW-DF2 made the structures and vibrations, from starts that learned potentials proposed, and r²SCAN+rVV10, optB88-vdW and RPBE are single points on those structures. optB88-vdW is close kin to rev-vdW-DF2, so their agreement shows little, and RPBE has no dispersion, so it binds large fragments too weakly. A star marks what is adsorbed. Each fragment is alone in its cell on a clean face, where a film that grows is crowded and rough. Energies are electronic, with no zero-point energy unless they say so. The slab is Cu100, with its lowest 50 atoms held, in a cell of 1.41 nm² by 25 Å, with a dipole correction. Its k-mesh is 2×2 shifted for structures and 3×3 shifted for energies, which are extrapolated from a Gaussian smearing of 0.2 eV. Each energy had a search for lower electronic states. rev-vdW-DF2's also tested for a magnet, and the other methods have spin only where it found one. Wavenumbers are with the slab held still, so by the reduced mass the stretch of a bond to one of its atoms is too low, by up to about half where that atom is much the lighter. Reactants and products are each at their lowest found, and apart, from runs that aren't among those timed here. Atoms count as bonded within 1.22 times the sum of their covalent radii plus 0.1 Å, and hollows of different stacking aren't told apart.", "search": "The learned potential PET-MAD began 18 scans and 40 guesses with the bonds half made, and refined the lowest, which it also tried at 24 other places. Another learned potential climbed from 32 copies of the lowest tops. DFT tried 4 of the lowest paths, and a lower one may exist. Moves between sites and conformers are taken to be faster than the step. One calculator jumped between all these structures, which is the likely cause of any warning on its trajectory's energy.", "known_errors": ["Against 15 barriers of small molecules on Ru, Rh, Ir and NiAl, derived from measurements (three are those of functionals that match molecular beams, one of them RPBE), the mean absolute error was 0.41 eV (46% of the mean size) in rev-vdW-DF2, 0.50 (55%) in r²SCAN+rVV10, 0.35 (39%) in optB88-vdW and 0.16 (18%) in RPBE. On average rev-vdW-DF2 put the 7 from the gas 0.56 eV (77%) too low, the 5 splittings on the surface 0.29 eV (31%) too low and the 3 recombinations 0.28 eV (22%) too high. In rev-vdW-DF2, 29 differences between them of over 0.2 eV (0.87 on average) were 58% off, and 86% had the right sign. So rev-vdW-DF2 missed our pass mark (0.2 eV and 25%, with differences under 50% off and 85% right in sign). RPBE met it. Trends between faces are barely tested. No measured case had a halogen, a precursor or a large ligand, or was on Mo or a silicide.", "In all 26 whole reactions that were checked against tabulated enthalpies (of metal halides, carbonyls and RuO₄), all four methods put the way from the gaseous precursor to the film too far uphill, by a mean 1.6 to 1.9 eV a molecule (47% to 57% of the mean size). Their spread doesn't show this error, and how it's shared among the steps is unknown.", "A random 162 steps were searched again on PET-MAD alone, about three times as hard and from another seed. In rev-vdW-DF2 its top was over 0.1 eV lower (about 14% of a typical barrier) in 24, and that much higher in 11. Only 10 of the lower ones were converged saddles that lead to the products, and those were at most 0.5 eV lower.", "As a test of the program alone, VASP made r²SCAN+rVV10 single points on the same structures for 1099 steps of smaller fragments without spin. Its barriers differed from our DFT code's by a mean 0.004 eV (0.6% of their mean size), and by at most 0.03."], "outcome": "The top is a saddle that was converged on DFT's forces, with a negative curvature along its mode. DFT relaxations from its two sides gave the structures before and after it. Those could stop at 0.05 eV/Å, so either may be a shelf and no true minimum.", "top_above_the_reactants_eV": {"rev-vdW-DF2": 0.1, "r²SCAN+rVV10": 0.09, "optB88-vdW": 0.14, "RPBE": 0.11, "range": "0.05 eV, 45% of their mean size (0.05 eV without RPBE)"}, "reaction_energy_eV": {"rev-vdW-DF2": -0.08, "r²SCAN+rVV10": -0.12, "optB88-vdW": -0.03, "RPBE": -0.09, "range": "0.09 eV, of values near zero (0.09 eV without RPBE)", "signs": "too near zero to tell"}, "rates": {"about": "By transition-state theory, at kT/h over the highest in free energy of the top and the two sides, with no tunnelling, diffusion or count of equivalent paths. Where two fragments meet, a constant is per site, and is to be multiplied by both coverages. The adsorbate's atoms vibrate harmonically on a rigid slab, with imaginary modes and those under 50 cm⁻¹ raised to that, which understates the entropy of what is loosely bound.", "°C": [200, 300, 400], "forward": {"rev-vdW-DF2_zero_point_change_to_the_top_eV": -0.07, "rev-vdW-DF2_prefactor_over_the_top_at_300_°C_per_s": "1.6e+13", "log10_rate_constant_per_s": {"rev-vdW-DF2": [12.8, 12.9, 13.0], "r²SCAN+rVV10": [13.0, 13.1, 13.1], "optB88-vdW": [12.4, 12.6, 12.8], "RPBE": [12.7, 12.9, 13.0], "range": [0.6, 0.5, 0.3], "range_without_RPBE": [0.6, 0.5, 0.3]}}, "backward": {"rev-vdW-DF2_zero_point_change_to_the_top_eV": -0.06, "rev-vdW-DF2_prefactor_over_the_top_at_300_°C_per_s": "6.3e+12", "log10_rate_constant_per_s": {"rev-vdW-DF2": [11.4, 11.7, 11.9], "r²SCAN+rVV10": [11.1, 11.4, 11.7], "optB88-vdW": [11.5, 11.8, 12.0], "RPBE": [11.1, 11.5, 11.7], "range": [0.4, 0.4, 0.3], "range_without_RPBE": [0.4, 0.4, 0.3]}}}, "in_rev-vdW-DF2": {"apart": {"AlH(iPr-amd)*": "Al to 3 Cu; H to 1 Cu", "Al(iPr-amd)*": "Al to 3 Cu", "H*": "H to 3 Cu"}, "along_the_path": {"before": {"eV_against_the_top_on_the_structures_mesh": -0.1, "parting_Al1–H29_Å": 1.76, "bonded": "Al to 3 Cu; H to 1 Cu"}, "top": {"eV_against_the_top_on_the_structures_mesh": 0.0, "parting_Al1–H29_Å": 2.02, "bonded": "Al to 3 Cu; H to 1 Cu"}, "after": {"eV_against_the_top_on_the_structures_mesh": -0.12, "parting_Al1–H29_Å": 3.07, "bonded": "Al to 3 Cu; H to 3 Cu"}}, "at_the_top": {"bonds_to_the_slab_Å": {"Al1–Cu(s)": [2.42, 2.5, 2.53], "H29–Cu(s)": [1.66]}, "own_bonds_Å": {"Al1–C6": 2.35, "C2–C6": 1.5, "Al1–N7": 1.93, "C6–N7": 1.34, "N7–C8": 1.46, "C8–C10": 1.53, "C8–C14": 1.53, "Al1–N18": 1.94, "C6–N18": 1.34, "N18–C19": 1.46, "C19–C21": 1.53, "C19–C25": 1.53, "Al1–H29": 2.02}, "bader_charge_e": 0.64, "bader_charges_e": {"Al1": 1.93, "C2": 0.02, "C6": 0.97, "N7": -1.36, "C8": 0.39, "C10": 0.01, "C14": 0.02, "N18": -1.36, "C19": 0.39, "C21": 0.01, "C25": 0.02}, "work_function_eV": {"clean": 5.04, "with_it": 3.6}, "d_band_centre_of_the_bonded_atoms_when_clean_eV": -2.45, "largest_move_of_a_slab_atom_Å": 0.08, "wavenumbers_cm-1": "222i 23 28 39 54 61 72 74 89 96 103 110 176 206 213 221 223 255 255 269 293 384 408 412 425 438 449 505 554 566 610 809 819 870 894 894 911 923 923 1008 1010 1060 1110 1116 1127 1150 1159 1231 1238 1294 1297 1327 1334 1342 1342 1351 1360 1361 1408 1417 1418 1419 1420 1429 1432 1435 1440 1441 1464 1487 2886 2891 2906 2907 2916 2917 2962 2978 2979 2984 2985 3005 3006 3015 3016 3019 3066", "structure_Å": "Al1 0.00 0.00 1.99; C2 0.47 0.55 5.77; H3 0.53 1.63 5.93; H4 1.39 0.09 6.15; H5 -0.38 0.18 6.37; C6 0.24 0.25 4.32; N7 -0.71 0.84 3.58; C8 -1.61 1.88 4.08; H9 -1.66 1.79 5.18; C10 -1.10 3.28 3.72; H11 -1.04 3.39 2.62; H12 -0.08 3.45 4.12; H13 -1.77 4.05 4.11; C14 -3.02 1.64 3.53; H15 -3.39 0.64 3.80; H16 -3.72 2.40 3.92; H17 -3.02 1.71 2.43; N18 0.94 -0.62 3.58; C19 2.06 -1.43 4.06; H20 1.97 -1.52 5.16; C21 3.40 -0.77 3.73; H22 4.24 -1.38 4.10; H23 3.51 -0.67 2.64; H24 3.47 0.23 4.17; C25 1.96 -2.84 3.48; H26 2.77 -3.47 3.85; H27 2.03 -2.81 2.38; H28 0.99 -3.31 3.73; H29 -0.99 -1.62 1.33; Cu(s) -1.29 -0.62 0.04; Cu(s) 1.36 -0.55 -0.03; Cu(s) 0.04 1.61 0.04"}}, "notes": ["Whatever has over nine atoms other than H is in a wider cell than the rest. Each energy is taken against its own cell's clean slab."], "run_times": ["a search for a fragment's poses with the learned potential PET-MAD (129 atoms): 2,887 s on 16 vCPUs (Intel Xeon).", "a search for a step's saddles with the learned potential PET-MAD (129 atoms): 1,474 s on 16 vCPUs (AMD EPYC).", "rev-vdW-DF2 search for a saddle and its ends in our DFT code, with the learned potential PET-MAD choosing the steps, 2 runs (129 atoms): 963 to 3,238 s each on 16 vCPUs (AMD EPYC, Intel Xeon).", "rev-vdW-DF2 relaxation of a slab in our DFT code (100 atoms): 52 s on 16 vCPUs (AMD EPYC).", "rev-vdW-DF2 single point on a slab in our DFT code, with a search for lower electronic states, 3 runs (100 to 129 atoms): 39 to 1,069 s each on 16 vCPUs (AMD EPYC, Intel Xeon).", "r²SCAN+rVV10 single point on a slab in our DFT code, with a search for lower electronic states, 2 runs (100 to 129 atoms): 264 to 425 s each on 16 vCPUs (AMD EPYC).", "optB88-vdW single point on a slab in our DFT code, with a search for lower electronic states, 2 runs (100 to 129 atoms): 156 to 194 s each on 16 vCPUs (Intel Xeon).", "RPBE single point on a slab in our DFT code, with a search for lower electronic states, 2 runs (100 to 129 atoms): 118 to 438 s each on 16 vCPUs (Intel Xeon).", "searches for saddles and their ends with a learned potential, and not DFT (129 atoms): 26 s on one shared H100.", "rev-vdW-DF2 force constants of an adsorbate by finite differences in our DFT code, 5 runs (129 atoms): 1,545 to 3,479 s each on 16 vCPUs (AMD EPYC, Intel Xeon)."]}